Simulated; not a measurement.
{"formula": "SrNi6As2", "space_group": "P4/mmm", "property": "magnetocrystalline anisotropy and orbital moments", "method": {"name": "r²SCAN with spin–orbit coupling, in the projected form, by second variation, summed by tetrahedra, without the spins' canting", "program": "dft", "known_error": "On 20 ferromagnetic metals in our tests, given their measured structures and orders, it had the measured easy direction for 16 and the anisotropy constant within a factor of two for 10, but another order can reverse its sign. r²SCAN has no unique form for spins that can tilt. On 60 random magnets with small cells, in the DFT code but with smearing, older PAW data and coarser k-meshes, the spin–orbit part in its multicollinear form, which we trust less, differed from the projected form's by a median of 21%, and had the other sign for 6."}, "notes": ["The anisotropy is for 0 K, and includes the dipolar energy. We haven't tested the orbital moments against measurements.", "An element's sites are numbered as they come in the structure.", "The remaining notes are on the crystal's structure and ground state.", "r²SCAN can give a metal moments that are too large, or that the real one lacks, and can choose the wrong order."], "values": {"anisotropy_constant_MJ_per_m3": -0.36, "anisotropy_energy_meV_per_magnetic_atom": -0.3, "easy_plane_at_right_angles_to": "c", "direction_is_clear_of_the_k_point_error": true, "spin_magnetisation_T": 0.17, "orbital_moments_μB": {"spins along c": {"Ni1": 0.075, "Ni2": 0.038, "Ni3": 0.018}, "spins along a": {"Ni1": 0.074, "Ni2": 0.016, "Ni3": 0.017}}}, "structure": {"cell": {"a": 4.02, "c": 8.316}, "sites": [["Sr", "1a", 0, 0, 0], ["Ni", "1b", 0, 0, 0.5], ["Ni", "1d", 0.5, 0.5, 0.5], ["Ni", "4i", 0, 0.5, 0.3379], ["As", "2h", 0.5, 0.5, 0.1988]], "relaxed_in": "r²SCAN", "starting_structure": "a calculated one from the Alexandria database"}, "ground_state": {"method": "r²SCAN", "program": "dft", "energy_above_hull_meV_per_atom": 93, "magnetic_order": "ferromagnetic"}, "notes_on_the_results": {"notes": ["Spin–orbit coupling is added to the collinear state by second variation. In r²SCAN the spin moments within atomic spheres are Ni1 0.86, Ni2 0.29, Ni3 0.25 μB.", "The spins lie in the plane at right angles to c. Along c they cost 0.302 meV per magnetic atom more, so K = −0.360 MJ/m³, to within about 0.037 from the k-points and how they are summed.", "In meV per magnetic atom, the energy along a less that along c is made of −0.355 from spin–orbit coupling in second variation with smearing, +0.062 from removing the smearing and −0.009 from the dipolar fields between the atoms (without a sample's shape). Half the change in each element's spin–orbit energy is Sr −0.007, Ni −0.375, As +0.020. That splits what two elements cause together equally between them, and would add up to the first part if second order were exact.", "Orbital moments are means over a site's atoms, projected on orthogonalised (Löwdin) atomic orbitals, in second variation, and positive where parallel to the atom's spin.", "The anisotropy field 2|K|/M would be 5.2 T, but no field, magnetic hardness or energy product is given as a value where μ₀M is under 0.2 T.", "The dipolar part is summed over the spin density of the run without spin–orbit coupling. It leaves out each atom's field on itself, taking an atom to be all the points that lie nearest to it.", "In its projected form, r²SCAN sees the spin density only along the direction that is being tested, so a tilt of the spins away from that direction has no exchange field. Symmetry lets the spins cant when they lie along some of these directions. The projected form leaves out the energy of that canting, which can exceed the whole anisotropy, and reverse its sign.", "The finest k-mesh has 3,240 points. The directions' energies are summed on it by tetrahedra, which have no smearing but converge more slowly with the k-mesh. The density, the spin and orbital moments and the elements' shares have a Gaussian smearing of 0.1 eV. The PAW data and the cutoff, of 528 eV, are the defaults of the DFT code."]}, "run_times": {"this_property": ["r²SCAN single point (9 atoms, 405 k-points, spin-polarised): 25 s on 4 vCPUs (Intel Xeon).", "NumPy and SciPy, dipolar sum over the spin density: 5 s on 4 vCPUs (Intel Xeon).", "r²SCAN single point with force-theorem magnetic anisotropy, continued from the converged state (9 atoms, 405 k-points, 3,240-point k-mesh for the non-self-consistent bands, spin-polarised): 3.8 min on 4 vCPUs (Intel Xeon).", "Together these used 17 vCPU-minutes."]}}